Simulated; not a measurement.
{"formula": "PbV2O6", "space_group": "C2/m", "property": "phonon spectrum", "method": {"name": "harmonic phonons by finite displacements in r²SCAN+rVV10", "program": "The DFT code for the forces and phonopy 4.13 for the interpolation, with our own scripts for the force constants and sums", "known_error": "In our tests of r²SCAN on insulators without moments, the highest optical frequency at Γ, without any longitudinal shift, was typically 1.3% from the measured one (91 crystals) and the entropy at 298 K 1.2% (62), with nine in ten within about 6 and 4%, but one soft polar mode was 30% too low."}, "notes": ["The force constants are from frozen waves at 6 distinct wavevectors, on a superlattice that is at least 7 Å across. One 10.5 Å across wasn't run, since it might have passed our limits on one calculation's memory, time or number of runs.", "The LO–TO splitting is from Born charges and ε∞ found by perturbation theory with r²SCAN.", "The optical frequencies at Γ are without the shift of the longitudinal modes.", "The sums over the modes are given whether or not the crystal survives to each temperature, and leave out anharmonicity and thermal expansion.", "An instability between the calculated wavevectors could be missed, as could a weak one to a uniform strain.", "The Debye temperature is that of a Debye spectrum with the same mean frequency, and can lie far from the usual one, which rests on the sound waves.", "The dispersion's lines are in the reciprocal axes of the conventional cell, and run from Γ up to the wave that doubles the primitive cell. A point with * is interpolated, which is least sure for the lowest branches, and can make a real mode imaginary. At ζ = 0 the longitudinal modes have their shift for that direction. On a superlattice under 10 Å across, a low mode with * can be off by half or more, as one was in our test of HfVGe. Here the interpolation may well make the lowest modes too soft.", "Wavevectors q are in the reciprocal axes of the conventional cell.", "The vibrations are calculated without spin–orbit coupling, which can shift them with such heavy atoms.", "The remaining notes are on the crystal's structure and ground state.", "In our tests on thirteen oxides of pentavalent V, the gap in r²SCAN was from 13% narrower than the measured one to 30% wider, and more often wider."], "caution": "Some of these results are doubtful; see the notes after them.", "structure": {"cell": {"a": 15.473, "b": 3.656, "c": 9.349, "beta": 111.14}, "sites": [["Pb", "4i", 0.1243, 0, 0.2201], ["V", "4i", 0.1645, 0, 0.6324], ["V", "4i", 0.395, 0, 0.1535], ["O", "4i", 0.0934, 0, 0.4549], ["O", "4i", 0.11, 0, 0.7928], ["O", "4i", 0.2735, 0, 0.6345], ["O", "4i", 0.3332, 0, 0.3057], ["O", "4i", 0.3325, 0, 0.9711], ["O", "4i", 0.4934, 0, 0.83]], "relaxed_in": "r²SCAN+rVV10", "starting_structure": "a calculated one from the Materials Project"}, "values": {"has_imaginary_modes": false, "highest_frequency_cm-1": 1020, "optical_frequencies_at_gamma_cm-1": [36, 42, 51, 68, 88, 91, 94, 100, 111, 112, 130, 145, 149, 161, 162, 204, 226, 233, 244, 245, 249, 252, 253, 260, 275, 298, 304, 319, 328, 348, 354, 377, 380, 422, 433, 478, 479, 558, 558, 586, 602, 711, 711, 796, 808, 854, 898, 917, 939, 966, 1009], "highest_longitudinal_frequency_at_gamma_cm-1": 1020, "frequencies_at_zone_boundary_cm-1": {"q = (0, 0, 1/2)": [25, 31, 33, 36, 60, 69, 72, 78, 82, 100, 104, 114, 115, 144, 149, 152, 162, 163, 202, 232, 239, 239, 240, 247, 249, 250, 270, 270, 294, 299, 318, 329, 354, 359, 378, 387, 424, 430, 478, 479, 558, 558, 596, 604, 711, 711, 806, 807, 871, 872, 955, 958, 1003, 1020], "q = (1, 0, 0)": [30, 37, 42, 46, 57, 60, 83, 85, 88, 96, 100, 104, 125, 127, 140, 153, 161, 162, 217, 220, 238, 245, 246, 249, 254, 255, 270, 277, 295, 306, 306, 317, 362, 364, 381, 381, 427, 429, 480, 481, 557, 558, 608, 615, 711, 711, 821, 824, 889, 901, 950, 952, 980, 993], "q = (1, 0, 1/2)": [41, 44, 46, 56, 68, 70, 81, 84, 85, 90, 102, 111, 120, 129, 137, 151, 160, 164, 215, 222, 241, 241, 247, 249, 251, 258, 271, 277, 292, 298, 307, 316, 349, 364, 385, 398, 422, 433, 480, 481, 557, 558, 591, 642, 711, 711, 820, 850, 858, 860, 956, 962, 980, 1000], "q = (1/2, 1/2, 1/2)": [46, 49, 54, 57, 80, 94, 99, 104, 114, 116, 119, 136, 163, 167, 171, 182, 198, 212, 223, 229, 232, 238, 256, 277, 284, 291, 332, 332, 349, 356, 380, 383, 392, 394, 395, 398, 404, 405, 491, 493, 500, 504, 711, 718, 724, 725, 826, 836, 839, 845, 933, 934, 945, 945], "q = (1/2, 1/2, 0)": [47, 51, 54, 59, 86, 90, 100, 112, 116, 122, 129, 133, 169, 170, 176, 180, 199, 203, 224, 231, 238, 239, 256, 259, 273, 280, 331, 339, 345, 364, 376, 385, 393, 396, 396, 397, 404, 408, 490, 493, 499, 508, 712, 716, 724, 725, 829, 829, 843, 844, 933, 934, 944, 945]}, "dispersion_cm-1": {"(ζ, 0, 0)": {"ζ = 0": [0, 0, 0, 36, 42, 51, 68, 88, 92, 94, 109, 112, 130, 134, 146, 149, 161, 162, 212, 226, 233, 245, 248, 249, 252, 253, 260, 275, 299, 304, 319, 328, 354, 356, 377, 381, 422, 433, 478, 479, 558, 558, 602, 606, 711, 711, 808, 854, 887, 903, 939, 960, 966, 1010], "ζ = 1/2*": [17, 32, 34, 44, 45, 54, 73, 85, 90, 100, 106, 112, 116, 136, 141, 152, 161, 162, 212, 225, 235, 245, 248, 248, 254, 254, 264, 276, 296, 306, 313, 323, 357, 362, 378, 380, 424, 433, 479, 480, 557, 558, 606, 610, 711, 711, 809, 843, 889, 901, 945, 956, 971, 1004], "ζ = 1": [30, 37, 42, 46, 57, 60, 83, 85, 88, 96, 100, 104, 125, 127, 140, 153, 161, 162, 217, 220, 238, 245, 246, 249, 254, 255, 270, 277, 295, 306, 306, 317, 362, 364, 381, 381, 427, 429, 480, 481, 557, 558, 608, 615, 711, 711, 821, 824, 889, 901, 950, 952, 980, 993]}, "(0, ζ, 0)": {"ζ = 0": [0, 0, 0, 36, 42, 51, 80, 88, 91, 94, 100, 111, 112, 130, 145, 149, 162, 162, 204, 226, 233, 244, 245, 252, 253, 257, 275, 298, 304, 319, 328, 347, 348, 354, 377, 380, 422, 433, 479, 558, 558, 586, 602, 710, 711, 725, 796, 808, 854, 898, 917, 939, 966, 1009], "ζ = 1/2*": [48, 51, 54, 58, 88, 90, 101, 110, 115, 122, 130, 132, 169, 170, 176, 178, 206, 211, 213, 227, 236, 241, 254, 262, 269, 285, 330, 339, 345, 364, 380, 381, 392, 396, 396, 400, 403, 408, 493, 494, 496, 507, 713, 716, 723, 725, 826, 835, 840, 846, 933, 933, 944, 945], "ζ = 1": [30, 37, 42, 46, 57, 60, 83, 85, 88, 96, 100, 104, 125, 127, 140, 153, 161, 162, 217, 220, 238, 245, 246, 249, 254, 255, 270, 277, 295, 306, 306, 317, 362, 364, 381, 381, 427, 429, 480, 481, 557, 558, 608, 615, 711, 711, 821, 824, 889, 901, 950, 952, 980, 993]}, "(0, 0, ζ)": {"ζ = 0": [0, 0, 0, 36, 42, 51, 68, 88, 94, 95, 104, 112, 130, 141, 149, 150, 161, 162, 204, 226, 233, 244, 245, 249, 252, 253, 260, 275, 299, 304, 319, 328, 354, 355, 377, 380, 423, 433, 478, 479, 558, 558, 600, 602, 711, 711, 805, 808, 854, 899, 939, 966, 1003, 1020], "ζ = 1/4*": [7, 19, 37, 39, 41, 61, 69, 84, 86, 99, 104, 113, 125, 142, 149, 151, 162, 162, 203, 228, 234, 244, 245, 246, 250, 251, 264, 274, 295, 303, 319, 329, 353, 358, 377, 384, 424, 432, 478, 479, 558, 558, 598, 603, 711, 711, 805, 808, 858, 890, 945, 964, 1003, 1020], "ζ = 1/2": [25, 31, 33, 36, 60, 69, 72, 78, 82, 100, 104, 114, 115, 144, 149, 152, 162, 163, 202, 232, 239, 239, 240, 247, 249, 250, 270, 270, 294, 299, 318, 329, 354, 359, 378, 387, 424, 430, 478, 479, 558, 558, 596, 604, 711, 711, 806, 807, 871, 872, 955, 958, 1003, 1020]}}, "density_of_states": {"bin_width_cm-1": 100, "percent_of_modes": [15, 17, 18, 16, 7, 5, 2, 5, 7, 7, 0]}, "mean_frequency_cm-1": 376, "mean_frequency_by_element_cm-1": {"Pb": 71, "V": 382, "O": 425}, "debye_temperature_of_the_mean_frequency_K": 722, "widest_gap_cm-1": 41, "branch_groups": [{"branches": 38, "range_cm-1": [0, 435], "kinetic_energy_percent": {"O": 61, "V": 23, "Pb": 16}}, {"branches": 8, "range_cm-1": [476, 756], "kinetic_energy_percent": {"O": 85, "V": 15}}, {"branches": 8, "range_cm-1": [796, 1020], "kinetic_energy_percent": {"O": 76, "V": 24}}], "zero_point_energy_meV_per_atom": 70.0, "vibrational_free_energy_meV_per_atom": {"50 K": 70, "100 K": 67, "200 K": 55, "298 K": 36, "600 K": -58, "1000 K": -236}, "vibrational_entropy_J_per_K_mol_atoms": {"50 K": 2.5, "100 K": 7.0, "200 K": 15.3, "298 K": 22.1, "600 K": 36.7, "1000 K": 48.7}, "isochoric_heat_capacity_J_per_K_mol_atoms": {"50 K": 4.3, "100 K": 9.0, "200 K": 15.2, "298 K": 18.6, "600 K": 22.7, "1000 K": 24.1}, "isochoric_specific_heat_at_298_K_J_per_g_K": 0.412, "mean_on_site_force_constant_N_per_m": {"Pb": 89, "V": 656, "O": 239}, "rms_displacement_along_one_axis_at_298_K_Å": null, "rms_displacement_along_one_axis_at_0_K_Å": null, "rms_displacement_by_axis_at_298_K_Å": null}, "ground_state": {"method": "r²SCAN+rVV10", "program": "dft", "energy_above_hull_meV_per_atom": 12, "magnetic_order": "none"}, "notes_on_the_results": {"notes": ["No mode is imaginary at the wavevectors that were calculated. Between them the interpolation dips to 5i cm⁻¹ in a few modes, which is probably its own error. Calculated directly at q = (0, 0, 1/6), where it gave 4i, the lowest mode is 11 cm⁻¹.", "The zone's boundary is listed only where a wave doubles the cell. The softest mode there has 51% of its kinetic energy on Pb, 27% on V and 23% on O, and moves the atoms mostly along a.", "The displacements are unsettled and may be far off, and the sums at 50 to 200 K are less sure than the rest, since they rest on the longest waves, which the interpolation makes too soft.", "The remaining notes are on the crystal's structure and ground state.", "The crystal lies 12 meV per atom above another structure of this formula, one built by analogy with a form of PbNb₂O₆, in space group R-3."]}, "run_times": {"this_property": ["r²SCAN+rVV10 single point, 164 runs: from 8 s (18 atoms, 112 k-points) to 3.4 min (108 atoms, 40 k-points) on 16 vCPUs (AMD EPYC), summing to 2.0 h.", "r²SCAN DFPT permittivity and Born charges with their ground state (18 atoms, 60 k-points, further k-points of its own for the field's response): 15 s on 16 vCPUs (AMD EPYC).", "phonopy, phonon spectrum and thermal properties from given force constants (18 atoms): 9 s on 4 vCPUs (AMD EPYC).", "phonopy, phonon density of states from given force constants (18 atoms): 5 s on 4 vCPUs (AMD EPYC).", "phonopy, phonon dispersion from given force constants (18 atoms): 2 s on 4 vCPUs (AMD EPYC).", "Together these used 32 vCPU-hours."]}}